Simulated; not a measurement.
{"formula": "K2Mn2Si3O9", "space_group": "Pc", "property": "magnetic ground state among collinear orders", "method": {"name": "r²SCAN+U (U = 1.7 eV on Mn)", "program": "dft", "known_error": "On oxides and halides with a U in our tests, it told rightly whether a magnet has a net moment or is an antiferromagnet in 158 of 184, missed measured ordered moments by 0.3 μB on average, and gave an order to 10 of 11 that really have none. Its competing phases and elements may have used any of our builds. Put on one zero, their energies agreed within 0.13 meV per atom in nine of ten, but about one magnetic run in fifty ended in another state."}, "notes": ["The moments are spins alone, and a site's is that within a sphere whose radius is about 0.4 of its atom's shortest bond.", "A label such as Mn1 counts that element's sites, in the structure's order.", "In our tests on oxides of divalent Mn or Ni, the gap in r²SCAN with a U was mostly too narrow, by up to 1.8 eV."], "caution": "Some of these results are doubtful; see the notes after them.", "structure": {"cell": {"a": 6.402, "b": 6.967, "c": 11.745, "beta": 120.36}, "sites": [["K", "2a", 0, 0.1323, 0], ["K", "2a", 0.3911, 0.1486, 0.3713], ["Mn", "2a", 0.4298, 0.3394, 0.6745], ["Mn", "2a", 0.9018, 0.4166, 0.4057], ["Si", "2a", 0.4326, 0.3784, 0.9458], ["Si", "2a", 0.6735, 0.0743, 0.1755], ["Si", "2a", 0.9763, 0.2728, 0.7074], ["O", "2a", 0.0491, 0.3778, 0.6111], ["O", "2a", 0.231, 0.2178, 0.8456], ["O", "2a", 0.2941, 0.4664, 0.4856], ["O", "2a", 0.4308, 0.0418, 0.6397], ["O", "2a", 0.5566, 0.4717, 0.8692], ["O", "2a", 0.6249, 0.2489, 0.0705], ["O", "2a", 0.8069, 0.3839, 0.7497], ["O", "2a", 0.8182, 0.1496, 0.3248], ["O", "2a", 0.8519, 0.0636, 0.644]], "relaxed_in": "r²SCAN+U (U = 1.7 eV on Mn)", "starting_structure": "a calculated one from the Open Quantum Materials Database"}, "values": {"magnetic_order": "antiferromagnetic", "kind_of_order_is_decided_in_this_method": true, "net_moment_μB_per_formula_unit": 0.0, "site_moments_μB": {"Mn1": [4.19, -4.19], "Mn2": [4.1, -4.1], "O1": [0.04, -0.04], "O3": [0.05, -0.05], "O8": [0.03, -0.03]}, "list_of_orders": [{"order": "spins opposed in none of the Mn1–Mn2 pairs at 3.30 Å, none at 3.33 Å, all at 5.39 Å and none at 6.00 Å", "energy_meV_per_magnetic_atom": -1.0}, {"order": "spins opposed in none of the Mn1–Mn2 pairs at 3.30 Å, none at 3.33 Å, all at 5.39 Å and all at 6.00 Å", "energy_meV_per_magnetic_atom": -1.0}, {"order": "spins opposed in none of the Mn1–Mn2 pairs at 3.30 Å, all at 3.33 Å, none at 5.39 Å and none at 6.00 Å", "energy_meV_per_magnetic_atom": -0.8}, {"order": "the ground state's order (spins opposed in none of the Mn1–Mn2 pairs at 3.30 Å, all at 3.33 Å, none at 5.39 Å and all at 6.00 Å)", "energy_meV_per_magnetic_atom": -0.8}, {"order": "spins opposed in all of the Mn1–Mn2 pairs at 3.30 Å, all at 3.33 Å, all at 5.39 Å and none at 6.00 Å", "energy_meV_per_magnetic_atom": -0.5}, {"order": "parallel spins", "energy_meV_per_magnetic_atom": 0}]}, "ground_state": {"method": "r²SCAN+U", "program": "dft", "energy_above_hull_meV_per_atom": 0}, "notes_on_the_results": {"notes": ["By their coarse meshes of k-points, the list's energies can be several meV off.", "Spins are parallel out to 3.30 Å, and opposed in all of the Mn1–Mn2 pairs at 3.33 Å. The spins form alternating (010) layers, 1.7 to 5.3 Å apart.", "This is the lowest state found from 18 collinear starts. The list's distances and energies, per Mn, are from rougher runs with fewer k-points, on the structure relaxed from parallel spins. With the full k-points, and relaxed only where that promised a gain, this state lies 0.8 meV per Mn below parallel spins. Relaxing this order promised next to no gain, so its structure is the one to which the parallel start relaxed. The order that is lowest in the list has no final run to set against this one, so the pattern of the opposed spins is in doubt. The list leaves out further states, from −0.7 up."]}}